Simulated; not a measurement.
{"formula": "NbRu2Au", "space_group": "P4/mmm", "property": "plasma frequency and Fermi velocity", "method": {"name": "r²SCAN", "program": "The DFT code and BoltzTraP2 26.3.1", "known_error": "In our tests on 28 metals, its plasma frequencies missed the measured ones by 13% in the median and were mostly too high, most of all in the magnets Fe and FeSn, at 1.7 and 2.6 times the measured."}, "notes": ["BoltzTraP2 interpolated the bands from 295 irreducible k-points. The sums over the Fermi surface are at 300 K, without spin–orbit coupling. The plasma frequency is Drude's, unscreened. All electrons are taken to have one mean free path λ, which isn't calculated. Correlations that make electrons heavier are left out."], "values": {"plasma_frequency_eV": 5.47, "rms_fermi_velocity_1e5_m_per_s": 5.77, "resistivity_times_mean_free_path_1e-16_ohm_m2": 10.2, "lowest_plasma_frequency_eV": 4.84, "highest_plasma_frequency_eV": 5.76, "resistivity_times_mean_free_path_along_best_axis_1e-16_ohm_m2": 9.11, "resistivity_times_mean_free_path_along_worst_axis_1e-16_ohm_m2": 13.2}, "structure": {"cell": {"a": 4.018, "c": 3.757}, "sites": [["Nb", "1a", 0, 0, 0], ["Ru", "2e", 0, 0.5, 0.5], ["Au", "1c", 0.5, 0.5, 0]], "relaxed_in": "r²SCAN", "starting_structure": "a calculated one from the Alexandria database"}, "ground_state": {"method": "r²SCAN", "program": "dft", "energy_above_hull_meV_per_atom": 53, "magnetic_order": "none"}, "notes_on_the_results": {"notes": ["The plasma frequency is 5.76 eV in the ab plane and 4.84 along c, with a root mean square of 5.47. On their own k-mesh, these sums have 0.52 states per eV and atom at the Fermi level.", "The resistivity times λ is 9.11 × 10⁻¹⁶ Ω m² in the ab plane and 13.2 along c, with a harmonic mean of 10.2."]}, "run_times": {"this_property": ["r²SCAN single point with band energies, 3 runs (4 atoms, 686 k-points): from 9 s (bands at 125 k-points) to 13 s (bands at 320 k-points) on 4 vCPUs (AMD EPYC), summing to 31 s.", "BoltzTraP2, band interpolation and Boltzmann transport, 2 runs (4 atoms, 7 bands): 9 s (125 irreducible k-points) and 9 s (295 irreducible k-points) on 4 vCPUs (Intel Xeon).", "Together these used 3.3 vCPU-minutes."]}}